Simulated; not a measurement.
{"formula": "La3Pt2In3", "space_group": "P-62m", "property": "optical response and colour of a metal", "method": {"name": "r²SCAN", "program": "dft", "known_error": "In our tests on 21 metals, its reflectance near 633 nm missed the measured one by 4 percentage points in the median, but by 19 to 28 in copper, TiN and AuAl₂, and in an earlier test by 38 in VN."}, "notes": ["The spectrum is that of independent particles, without local fields or spin–orbit coupling. The free electrons' damping isn't calculated, but taken as 0.1 eV. The transitions between bands are smeared by 0.1 eV, and their lifetimes, which would smooth peaks and dips, are left out.", "A reflectance is a flat surface's at normal incidence, and the colour is that of its mirror reflection in daylight. They and ε are means over polarisations. The film is free-standing and has that mean ε, and the sunlight is AM1.5G. The sphere is far smaller than the wavelength, and a value for a range is a mean over photon energy. The dip is the lowest clear local minimum from 390 to 750 nm, and its place is only rough.", "r²SCAN misplaces the f levels of La, so the transitions from or to them are unreliable.", "The lowest plasmon is taken as the first energy at which ε₁ rises through zero with an ε₂ under 2, or under 5 if that zero is sharp. The strongest peak of energy loss can lie far higher. Over 8 eV ε₁ often grazes zero, so the plasmon can be many eV wide, and another zero could have counted. Its energy hasn't been tested against measurement."], "structure": {"cell": {"a": 7.902, "c": 3.916}, "sites": [["La", "3f", 0.4192, 0, 0], ["Pt", "2d", "1/3", "2/3", 0.5], ["In", "3g", 0.7727, 0, 0.5]], "relaxed_in": "r²SCAN", "starting_structure": "a calculated one from the Alexandria database"}, "values": {"unscreened_plasma_energy_of_free_electrons_eV": 3.26, "least_unscreened_plasma_energy_over_polarisations_eV": 2.59, "polarisation_of_plasmon_and_onset": "along c", "lowest_plasmon_eV": 12.16, "interband_onset_eV": null, "reflectance_percent": {"450 nm": 43, "550 nm": 51, "633 nm": 60, "650 nm": 62}, "permittivity_at_633_nm": {"ε1": -7.3, "ε2": 14}, "dip_in_reflectance": {"wavelength_nm": 430, "reflectance_percent": 40}, "interband_ε2": {"0.5 eV": 69, "0.75 eV": 50, "1 eV": 39, "1.25 eV": 36, "1.5 eV": 29, "2 eV": 13, "3 eV": 11, "5 eV": 7.2}, "plasmonic_quality_−ε1/ε2_at_633_nm": 0.51, "colour_CIELAB": {"L*": 77, "a*": 3, "b*": 9, "C*": 10}, "sunlight_absorbed_by_an_opaque_piece_percent": 40, "daylight_through_a_10_nm_film_percent": 34, "width_of_hyperbolic_range_eV": 0.0, "absorption_of_a_small_sphere_in_water_um2_per_um3": {"400 to 700 nm": 21, "700 to 1350 nm": 4.8}, "mean_interband_ε2_from_800_to_2500_nm": 43}, "ground_state": {"method": "r²SCAN", "program": "dft", "energy_above_hull_meV_per_atom": 42, "magnetic_order": "none"}, "notes_on_the_results": {"notes": ["The free electrons' plasma energy is 3.26 eV (2.6 across c and 4.3 along c). The plasmon is given for light polarised along c, where the crystal conducts best. That polarisation's ε₁ first rises through zero at 2.19 eV, but with an ε₂ of 9.8 that is too damped to count as a plasmon. The lowest zero that is sharp, or has little loss, is the plasmon at 12.16 eV.", "Up to 8 eV, the mean ε₂ of the transitions between bands has a local peak of 12 at 3.8 eV. For light polarised along c, the ε₂ of the transitions between bands is already over 1 at 0.3 eV, the lowest energy that is looked at, so no onset is given. A clear window, in which it stays under 1 just above the plasmon, is looked for only where the plasmon lies under 5 eV.", "At 633 nm, depending on the polarisation, it reflects 63% across c and 54% along c, a contrast of 9 points.", "The absorption of a small sphere of it in water has no strong, clear peak between 0.5 and 5 eV, but rises to 75 μm² per μm³ by 5 eV. The sphere's plasmon needs ε₁ near −3.5 and a small ε₂.", "From 3.00 eV to 3.95 eV, ε₁ is negative for one polarisation and positive for another, and that is the widest of several such stretches. But to count as hyperbolic it has to be larger in size than ε₂ in both, and no such range is 0.05 eV wide. Within that stretch it comes nearest at 3.85 eV, where ε is −1.4 + 11i across c and 1.9 + 14i along c."]}, "run_times": {"this_property": ["r²SCAN single point with independent-particle optics (8 atoms, 396 k-points, 161 bands, k·p interpolation between the k-points): 2.0 min on 4 vCPUs (AMD EPYC)."]}}